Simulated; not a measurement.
{"formula": "LiMgInO3", "space_group": "Imm2", "property": "orbital make-up of the electronic states", "method": {"name": "r²SCAN, with Löwdin's projections of the states", "program": "our DFT code", "known_error": "In our tests on 61 crystals, our DFT code and VASP agreed within 0.05 eV on a centre and 1 point on a share nine times in ten, but another choice of orbitals often changes a share by 10 to 60% of itself, and typically moves a centre by 0.1 eV, or by 0.3 for an early metal's d and 0.7 for a metal's p."}, "notes": ["Our DFT code projects the states on free atoms' orbitals, made orthogonal by Löwdin's method, and our own script averages over energy, so counts and shares are approximate.", "A shell's centre is the mean energy of the middle 80% of its filled states, over all its element's atoms, and its marks are the means around their 10% and 90% points. Its count includes its share of the bonds, so a formally empty shell has one too.", "What a shell has below the lowest energy that is counted, as in the 2s bands of N, O and F, is left out, so its count can be short.", "Energies are from the valence-band top, and states are counted down to −12 eV, or −17 for In 5s. A shell may have gaps between its marks, so its centre is a mean and needn't be a level. Weight in a distant band can pull a mark far out, and the centre too.", "The shares of the highest filled and the lowest empty state are means over any states that are degenerate with them. Those within 0.3 eV can differ, since a flatter band nearby can outweigh that state.", "These states are calculated without spin–orbit coupling, which would split In 5p.", "The remaining notes are on the crystal's structure and ground state.", "The gap in r²SCAN is typically 20 to 30% too narrow, by our tests."], "caution": "Some of these results are doubtful; see the notes after them.", "structure": {"cell": {"a": 3.099, "b": 4.265, "c": 9.291}, "sites": [["Li", "2a", 0, 0, 0], ["Mg", "2a", 0, 0, 0.3484], ["In", "2a", 0, 0, 0.6731], ["O", "2b", 0, 0.5, 0.0069], ["O", "2b", 0, 0.5, 0.3398], ["O", "2b", 0, 0.5, 0.6937]], "relaxed_in": "r²SCAN", "starting_structure": "a calculated one, made by putting other elements into a structure from the Materials Project or the Crystallography Open Database and relaxing it with the learned potential PET-OMat"}, "values": {"filled_shells": {"In 5s": {"electrons_per_atom": 0.5, "centre_eV": -4.76, "lower_mark_eV": -5.3, "upper_mark_eV": -3.0}, "In 5p": {"electrons_per_atom": 0.8, "centre_eV": -3.01, "lower_mark_eV": -4.4, "upper_mark_eV": -1.4}, "O 2p": {"electrons_per_atom": 5.2, "centre_eV": -1.74, "lower_mark_eV": -4.0, "upper_mark_eV": -0.4}}, "shares_within_0.3_eV_of_the_valence_band_top_percent": {"O 2p": 95, "the rest": 4}, "shares_within_0.3_eV_of_the_conduction_band_bottom_percent": {"In 5s": 28, "O 2p": 14, "In 5p": 1, "the rest": 57}, "shares_of_the_highest_filled_state_percent": {"O 2p": 97, "the rest": 3}, "shares_of_the_lowest_empty_state_percent": {"In 5s": 28, "O 2p": 11, "the rest": 61}}, "ground_state": {"method": "r²SCAN", "program": "our DFT code", "energy_above_hull_meV_per_atom": 14, "magnetic_order": "none"}, "notes_on_the_results": {"notes": ["The rest of the states lies in shells that aren't named, such as most elements' outer s, or in no orbital, as between the atoms. At the conduction-band bottom it is so large that the named shells are a poor description. Most metals' empty p shells aren't projected on, so their neighbours' counts and shares take in part of that weight."]}, "run_times": {"this_property": ["Our DFT code, r²SCAN single point with density of states (6 atoms, 9×9×9 k-mesh, 19×19×19 k-mesh for the density of states): 27 s on 16 vCPUs (Intel Xeon)."]}}